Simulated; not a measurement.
{"formula": "C4H10HgS2", "space_group": "C2/c", "property": "Bader charges", "method": {"name": "r²SCAN+rVV10, with Bader's analysis of the density", "program": "our DFT code", "known_error": "In our tests on over 100 crystals, our DFT code's and VASP's mean charges of an element differed by 0.01 e in the median, and by about 0.3 e at most, in perchlorates, where our DFT code's match a calculation with all the electrons."}, "notes": ["Sites are numbered by element in the order of the structure's list, and are given only where an element's atoms differ by 0.05 e or more.", "A Bader charge is not an oxidation state: in a salt it's usually smaller, and in an alloy it also counts how the atoms share the space.", "Our own script averages the atoms' charges, and gives any maximum of the density on a bond between two like atoms of a non-metal or metalloid to those atoms.", "The values leave out spin–orbit coupling.", "The remaining notes are on the crystal's structure and ground state.", "In a crystal of molecules, the gap in r²SCAN+rVV10 was typically 35 to 45% narrower than by G₀W₀ in our tests."], "structure": {"cell": {"a": 7.278, "b": 4.241, "c": 23.1, "beta": 94.86}, "sites": [["Hg", "4e", 0, 0.1673, 0.25], ["C", "8f", 0.1087, 0.0467, 0.6187], ["C", "8f", 0.2001, 0.0337, 0.0639], ["H", "8f", 0.0349, 0.0295, 0.3848], ["H", "8f", 0.1113, 0.3003, 0.6271], ["H", "8f", 0.1325, 0.0941, 0.5269], ["H", "8f", 0.154, 0.469, 0.4324], ["H", "8f", 0.191, 0.2859, 0.0543], ["S", "8f", 0.227, 0.1475, 0.1822]], "relaxed_in": "r²SCAN+rVV10", "starting_structure": "a measured one from the Crystallography Open Database"}, "values": {"mean_charges_e": {"Hg": 0.57, "C": -0.04, "H": 0.02, "S": -0.32}, "charges_of_unlike_sites_e": {"C1": -0.08, "C2": -0.01}, "mean_basin_volumes_Å3": {"Hg": 24.5, "C": 9.4, "H": 6.6, "S": 24.4}}, "ground_state": {"method": "r²SCAN+rVV10", "program": "our DFT code", "energy_above_hull_meV_per_atom": 56, "magnetic_order": "none"}, "notes_on_the_results": {"notes": ["The remaining notes are on the crystal's structure and ground state.", "Its volume ends 9% smaller and its cell's b ends 10% shorter than in the measured structure from which it began. The calculation leaves out thermal and zero-point expansion."]}, "run_times": {"this_property": ["Our DFT code, r²SCAN+rVV10 single point with Bader charges (34 atoms, 120 k-points): 8 s on 16 vCPUs (AMD EPYC)."]}}